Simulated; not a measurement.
{"formula": "CrCo2Ir", "space_group": "Cmcm", "property": "plasma frequency and Fermi velocity", "method": {"name": "r²SCAN", "program": "The DFT code and BoltzTraP2 26.3.1", "known_error": "In our tests on 28 metals, its plasma frequencies missed the measured ones by 13% in the median and were mostly too high, most of all in the magnets Fe and FeSn, at 1.7 and 2.6 times the measured."}, "notes": ["BoltzTraP2 interpolated the bands from 870 irreducible k-points. The sums over the Fermi surface are at 300 K, without spin–orbit coupling. The plasma frequency is Drude's, unscreened. All electrons are taken to have one mean free path λ, which isn't calculated. Correlations that make electrons heavier are left out.", "These are the figures of the magnetic order that is given, and can change much with that order.", "The remaining notes are on the crystal's structure and ground state.", "r²SCAN puts the magnetic metals Cr, Fe and Co too low in energy beside many of their compounds, so one that has been made can seem unstable, most of all where that element is among its competing phases.", "r²SCAN can give a metal moments that are too large, or that the real one lacks, and can choose the wrong order."], "structure": {"cell": {"a": 5.167, "b": 9.026, "c": 4.169}, "sites": [["Cr", "4c", 0, 0.1682, 0.25], ["Co", "8g", 0.2483, 0.9219, 0.25], ["Ir", "4c", 0, 0.665, 0.25]], "relaxed_in": "r²SCAN", "starting_structure": "a calculated one from the Open Quantum Materials Database"}, "values": {"plasma_frequency_eV": 3.9, "rms_fermi_velocity_1e5_m_per_s": 3.47, "resistivity_times_mean_free_path_1e-16_ohm_m2": 12.8, "lowest_plasma_frequency_eV": 3.53, "highest_plasma_frequency_eV": 4.38, "resistivity_times_mean_free_path_along_best_axis_1e-16_ohm_m2": 10.6, "resistivity_times_mean_free_path_along_worst_axis_1e-16_ohm_m2": 14.4, "spin_polarisation_of_current_percent": -11}, "ground_state": {"method": "r²SCAN", "program": "dft", "energy_above_hull_meV_per_atom": 79, "magnetic_order": "ferrimagnetic"}, "notes_on_the_results": {"notes": ["The plasma frequency is 4.38 eV along c, 3.74 along b and 3.53 along a, with a root mean square of 3.90.", "The resistivity times λ is 10.6 × 10⁻¹⁶ Ω m² along c, 14.1 along a and 14.4 along b, with a harmonic mean of 12.8.", "The mean plasma frequency is 2.60 eV for the majority spin and 2.90 eV for the minority spin, which add in squares. In these sums the two spins have 0.16 and 0.43 states per eV and atom, with root-mean-square velocities of 4.47 and 3.02 × 10⁵ m/s. With one relaxation time, the current's spin polarisation is 11%, in favour of the minority spin."]}, "run_times": {"this_property": ["r²SCAN single point with band energies, 6 runs (8 atoms, 864 k-points, spin-polarised): from 15 s (bands at 435 k-points) to 27 s (bands at 320 k-points) on 16 vCPUs (AMD EPYC), summing to 2.2 min.", "BoltzTraP2, band interpolation and Boltzmann transport, 3 runs (8 atoms, 16 bands): from 11 s (138 irreducible k-points) to 16 s (870 irreducible k-points) on 4 vCPUs (AMD EPYC), summing to 39 s.", "Together these used 38 vCPU-minutes."]}}